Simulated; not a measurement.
{"formula": "Tl2TeI6", "space_group": "P2_1/c", "property": "an insulator's quasiparticle gap, as photoemission measures it", "method": {"name": "G₀W₀, starting from the crystal as relaxed in r²SCAN+rVV10", "program": "dft", "settings": {"start": "PBE"}, "as_run": ["G₀W₀ from PBE, by the DFT code, on the structure that r²SCAN+rVV10 relaxed in the DFT code, with the screening's full dependence on frequency and without spin–orbit coupling or phonons."], "by_quantity": ["band gap, least direct gap: G₀W₀ from PBE"], "in_general": "One step of many-body perturbation theory corrects a starting functional's band edges for screened exchange and correlation. Excitons, phonons and spin–orbit coupling, which usually lower absorption edges, are left out. Started from r²SCAN it averaged 0.1 eV above 24 simple solids' measured gaps, and started from HSE06 0.3, scattering by 0.2. From r²SCAN, shallow filled d levels left gaps too narrow, by 1.4 eV in CuCl and 0.5 in ZnO, probably partly because our basis is incomplete. The DFT code calculates the quasiparticle levels. Our own scripts extrapolate them in plane waves and k-points, interpolate the corrections onto the crystal's denser bands, and for heavy atoms may estimate spin–orbit coupling from its effect in r²SCAN.", "caveats": ["One step of GW depends on its start. From PBE it usually leaves gaps too narrow, most with shallow filled d levels, or where it more than doubles PBE's gap."]}, "notes": ["G₀W₀ from PBE, by the DFT code, on the structure that r²SCAN+rVV10 relaxed in the DFT code, with the screening's full dependence on frequency and without spin–orbit coupling or phonons."], "caution": "Some of these results are doubtful; see the notes after them.", "values": {"band_gap_by_G₀W₀_from_PBE_in_eV": 2.31, "least_direct_gap_by_G₀W₀_from_PBE_in_eV": 2.42, "excess_of_the_least_direct_gap_over_the_band_gap_by_G₀W₀_from_PBE_in_eV": 0.11}, "structure": {"cell": {"a": 7.682, "b": 8.34, "c": 13.541, "beta": 123.75}, "sites": [["Tl", "4e", 0.2903, 0.096, 0.753], ["Te", "2a", 0, 0, 0], ["I", "4e", 0.1619, 0.0061, 0.2553], ["I", "4e", 0.2266, 0.6947, 0.0394], ["I", "4e", 0.3616, 0.1917, 0.0443]], "relaxed_in": "r²SCAN+rVV10", "starting_structure": "a measured one from the Crystallography Open Database"}, "notes_on_the_results": {"notes": ["Band gap by G₀W₀: 2.31 eV, indirect, from a point near k = (0.08, 0.19, −0.26) to the zone-boundary point k = (0.5, 0, 0). The least direct gap is 2.42 eV, at the zone-boundary point k = (0.5, 0, 0). Here k is in the reciprocal axes of the conventional cell.", "In PBE, G₀W₀'s two edge states lie 1.48 eV apart. With bare exact exchange in place of PBE's exchange and correlation they would lie 7.0 eV apart, so screening takes back 4.7 eV. The quasiparticles' weights Z are 0.74 at the top and 0.75 at the bottom.", "Convergence: 8 k-points, with the screening and the empty bands cut off at 100 eV, give an unconverged 2.34 eV. Extrapolating the mesh, from 4 and 8 points, changes that by −0.03 eV. Extrapolating the basis, by runs with harder PAW files and cutoffs of up to 260 eV on a coarser mesh, and by a remainder that is fitted to higher cutoffs in small cells, changes it by 0.00 eV. An edge lies between the mesh's points, where the correction is interpolated. The numerical error is about ±0.06 eV, mostly from the basis.", "Spin–orbit coupling narrows r²SCAN's gap by 0.21 eV."], "on_the_method": {"caveats": ["An edge lies between the mesh's points, where the correction is interpolated. The numerical error is about ±0.06 eV, mostly from the basis."], "uncertainty_of_the_calculation": {"band gap": "0.06 eV"}}}, "run_times": {"this_calculation": ["G₀W₀@PBE quasiparticle energies with their ground state, 3 runs (18 atoms): from 1.8 min (1 k-point, 1,922 bands, 105 eV screening cutoff) to 11 min (1 k-point, 3,632 bands, 165 eV screening cutoff) on 16 vCPUs, summing to 22 min.", "G₀W₀@PBE quasiparticle energies with their ground state, 2 runs (18 atoms): 6.0 min (8 k-points, 1,782 bands, 100 eV screening cutoff) and 23 min (1 k-point, 7,027 bands, 260 eV screening cutoff) on 60 vCPUs (AMD EPYC).", "G₀W₀@PBE quasiparticle energies with their ground state (18 atoms, 1 k-point, 1,782 bands, 100 eV screening cutoff): 6.1 min on 4 vCPUs (AMD EPYC).", "r²SCAN+rVV10 single point with band energies (18 atoms, 18 k-points, bands at 2 k-points): 20 s on 4 vCPUs (AMD EPYC).", "r²SCAN single point (18 atoms, 18 k-points): 16 s on 4 vCPUs (AMD EPYC).", "r²SCAN single point (18 atoms, 60 k-points): 14 s on 16 vCPUs (Intel Xeon).", "r²SCAN single point with band energies, 3 runs (18 atoms, 18 k-points): from 14 s (bands at 17 k-points) to 21 s (bands at 64 k-points) on 16 vCPUs, summing to 52 s.", "r²SCAN single point with band energies (18 atoms, 18 k-points, bands at 2 k-points): 28 s on 4 vCPUs (Intel Xeon).", "r²SCAN+SOC single point with band energies (18 atoms, 18 k-points, with a search for the band edges over many further k-points): 1.9 min on 16 vCPUs (Intel Xeon).", "Together these used 36 vCPU-hours."]}}